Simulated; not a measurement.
{"series": "A free film of ZrO2 with faces that come from the fluorite cube's {110}, 8 layers of cations thick, at its crystal's own lattice, with 3 × (O replaced by NH) on each face of the cell", "what_changes": "the phase and its face", "about": "These values are gathered from the members' own records, and the series may have further members that aren't given here. A pair of members is compared in the methods that have both. The methods disagree on it if two put it in opposite orders, each by more than any stated margin, and it's otherwise too close to tell if one is within that margin. Signs are counted likewise. A percentage is null where the mean size is within the margin. Agreement between methods doesn't show that they're right.", "quantities": [{"quantity": "the mean surface energy of its two faces, against free NH3 and H2O at 0 K, in J/m²", "methods_and_checks": ["Single points, in VASP unless another code is named, on r²SCAN+rVV10 structures that the learned potential PET-MAD searched, at 0 K with static nuclei. One-shot HSE06 is HSE06's energy and levels on r²SCAN+rVV10's orbitals, without self-consistency. It hasn't been checked against measurements. A search with twice the effort, from another seed, found a lower form, by over 0.02 J/m², in 3 of 34 films with an ending or moved ions that keep their phase. The largest gain was 0.09 J/m², or 8% of their mean surface energy. The records give the forms so found, but a film with no such start may have missed as much."], "members": [{"member": "monoclinic (P2₁/c), (-101)", "r²SCAN+rVV10": 3.022, "r²SCAN": 2.852, "PBEsol": 2.58, "LDA": 2.783, "one-shot HSE06": 2.627, "HSE06": 2.627}, {"member": "monoclinic (P2₁/c), (011)", "r²SCAN+rVV10": 3.046, "r²SCAN": 2.874, "PBEsol": 2.633, "LDA": 2.831, "one-shot HSE06": 2.667, "HSE06": 2.67}, {"member": "monoclinic (P2₁/c), (110)", "r²SCAN+rVV10": 3.106, "r²SCAN": 2.933, "PBEsol": 2.663, "LDA": 2.855, "one-shot HSE06": 2.727, "HSE06": 2.727}, {"member": "polar orthorhombic (Pca2₁), (011)", "note": "Its faces have over 11 μC/cm² of uncancelled charge. It may be partway to the tetragonal (P4₂/nmc) phase, whose crystal, turned and evenly strained, fits its middle better than its own does: the atoms are a root-mean-square 0.27 Å off, against 0.33. The bare film that its change counts from is only metastable, 0.37 J/m² over one that has left the phase, in r²SCAN+rVV10."}, {"member": "polar orthorhombic (Pca2₁), (101)", "note": "A film that we count as having left this phase is 0.19 J/m² lower in r²SCAN+rVV10. Its faces have over 11 μC/cm² of uncancelled charge. Any faces with which it leaves its phase are passed over, so its faces needn't be those that it has at other thicknesses. The bare film that its change counts from is only metastable, 0.24 J/m² over one that has left the phase, in r²SCAN+rVV10."}, {"member": "polar orthorhombic (Pca2₁), (110)", "r²SCAN+rVV10": 3.17, "r²SCAN": 2.968, "PBEsol": 2.721, "LDA": 2.961, "one-shot HSE06": 2.746, "HSE06": 2.745}, {"member": "tetragonal (P4₂/nmc), (100)", "note": "A film that we count as having left this phase is 0.08 J/m² lower in r²SCAN+rVV10.", "r²SCAN+rVV10": 3.018, "r²SCAN": 2.816, "PBEsol": 2.573, "LDA": 2.838, "one-shot HSE06": 2.601, "HSE06": 2.602}, {"member": "tetragonal (P4₂/nmc), (112)", "note": "The bare film that its change counts from is only metastable, 0.11 J/m² over one that has left the phase, in r²SCAN+rVV10.", "r²SCAN+rVV10": 3.07, "r²SCAN": 2.867, "PBEsol": 2.621, "LDA": 2.879, "one-shot HSE06": 2.645, "HSE06": 2.648}], "agreement": {"margin": 0.02, "all methods": {"on_each_member's_sign": {"agree": 6, "disagree": 0}, "on_each_pair's_order": {"agree": 8, "disagree": 3, "too_close_to_tell": 4}}, "r²SCAN against r²SCAN+rVV10": {"on_each_member's_sign": {"agree": 6, "disagree": 0}, "on_each_pair's_order": {"agree": 12, "disagree": 0, "too_close_to_tell": 3}, "mean_difference": -0.187, "mean_absolute_difference_as_percent_of_the_mean_size": 6.1, "mean_absolute_difference_in_changes_between_members_as_percent_of_their_mean_size": 27.4}, "PBEsol against r²SCAN+rVV10": {"on_each_member's_sign": {"agree": 6, "disagree": 0}, "on_each_pair's_order": {"agree": 13, "disagree": 0, "too_close_to_tell": 2}, "mean_difference": -0.44, "mean_absolute_difference_as_percent_of_the_mean_size": 14.3, "mean_absolute_difference_in_changes_between_members_as_percent_of_their_mean_size": 19.6}, "LDA against r²SCAN+rVV10": {"on_each_member's_sign": {"agree": 6, "disagree": 0}, "on_each_pair's_order": {"agree": 11, "disagree": 1, "too_close_to_tell": 3}, "mean_difference": -0.214, "mean_absolute_difference_as_percent_of_the_mean_size": 7.0, "mean_absolute_difference_in_changes_between_members_as_percent_of_their_mean_size": 48.7}, "one-shot HSE06 against r²SCAN+rVV10": {"on_each_member's_sign": {"agree": 6, "disagree": 0}, "on_each_pair's_order": {"agree": 11, "disagree": 1, "too_close_to_tell": 3}, "mean_difference": -0.403, "mean_absolute_difference_as_percent_of_the_mean_size": 13.1, "mean_absolute_difference_in_changes_between_members_as_percent_of_their_mean_size": 37.4}, "HSE06 against r²SCAN+rVV10": {"on_each_member's_sign": {"agree": 6, "disagree": 0}, "on_each_pair's_order": {"agree": 12, "disagree": 1, "too_close_to_tell": 2}, "mean_difference": -0.402, "mean_absolute_difference_as_percent_of_the_mean_size": 13.1, "mean_absolute_difference_in_changes_between_members_as_percent_of_their_mean_size": 38.1}}}, {"quantity": "the film's energy over the compound's usual crystal, against free NH3 and H2O at 0 K, in meV per cation", "methods_and_checks": ["Single points, in VASP unless another code is named, on r²SCAN+rVV10 structures that the learned potential PET-MAD searched, at 0 K with static nuclei. One-shot HSE06 is HSE06's energy and levels on r²SCAN+rVV10's orbitals, without self-consistency. It hasn't been checked against measurements. A search with twice the effort, from another seed, found a lower form, by over 0.02 J/m², in 3 of 34 films with an ending or moved ions that keep their phase. The largest gain was 0.09 J/m², or 8% of their mean surface energy. The records give the forms so found, but a film with no such start may have missed as much."], "members": [{"member": "monoclinic (P2₁/c), (-101)", "r²SCAN+rVV10": 834.1, "r²SCAN": 787.2, "PBEsol": 712.2, "LDA": 768.2, "one-shot HSE06": 725.1, "HSE06": 725.0}, {"member": "monoclinic (P2₁/c), (011)", "r²SCAN+rVV10": 901.6, "r²SCAN": 850.6, "PBEsol": 779.3, "LDA": 837.7, "one-shot HSE06": 789.2, "HSE06": 790.1}, {"member": "monoclinic (P2₁/c), (110)", "r²SCAN+rVV10": 933.7, "r²SCAN": 881.8, "PBEsol": 800.6, "LDA": 858.4, "one-shot HSE06": 819.9, "HSE06": 820.0}, {"member": "polar orthorhombic (Pca2₁), (011)", "note": "Its faces have over 11 μC/cm² of uncancelled charge. It may be partway to the tetragonal (P4₂/nmc) phase, whose crystal, turned and evenly strained, fits its middle better than its own does: the atoms are a root-mean-square 0.27 Å off, against 0.33. The bare film that its change counts from is only metastable, 0.37 J/m² over one that has left the phase, in r²SCAN+rVV10.", "r²SCAN+rVV10": 969.0, "r²SCAN": 923.8, "PBEsol": 855.5, "LDA": 918.4, "one-shot HSE06": 877.6, "HSE06": 877.2}, {"member": "polar orthorhombic (Pca2₁), (101)", "note": "A film that we count as having left this phase is 0.19 J/m² lower in r²SCAN+rVV10. Its faces have over 11 μC/cm² of uncancelled charge. Any faces with which it leaves its phase are passed over, so its faces needn't be those that it has at other thicknesses. The bare film that its change counts from is only metastable, 0.24 J/m² over one that has left the phase, in r²SCAN+rVV10.", "r²SCAN+rVV10": 1017.6, "r²SCAN": 967.6, "PBEsol": 899.4, "LDA": 967.3, "one-shot HSE06": 904.8, "HSE06": 905.7}, {"member": "polar orthorhombic (Pca2₁), (110)", "r²SCAN+rVV10": 953.9, "r²SCAN": 910.7, "PBEsol": 841.4, "LDA": 898.8, "one-shot HSE06": 858.6, "HSE06": 858.7}, {"member": "tetragonal (P4₂/nmc), (100)", "note": "A film that we count as having left this phase is 0.08 J/m² lower in r²SCAN+rVV10.", "r²SCAN+rVV10": 941.7, "r²SCAN": 901.6, "PBEsol": 829.7, "LDA": 883.1, "one-shot HSE06": 855.8, "HSE06": 854.9}, {"member": "tetragonal (P4₂/nmc), (112)", "note": "The bare film that its change counts from is only metastable, 0.11 J/m² over one that has left the phase, in r²SCAN+rVV10.", "r²SCAN+rVV10": 946.6, "r²SCAN": 906.9, "PBEsol": 835.0, "LDA": 885.3, "one-shot HSE06": 859.9, "HSE06": 859.5}], "agreement": {"margin": 3.0, "all methods": {"on_each_member's_sign": {"agree": 8, "disagree": 0}, "on_each_pair's_order": {"agree": 25, "disagree": 0, "too_close_to_tell": 3}}, "r²SCAN against r²SCAN+rVV10": {"on_each_member's_sign": {"agree": 8, "disagree": 0}, "on_each_pair's_order": {"agree": 28, "disagree": 0}, "mean_difference": -46.0, "mean_absolute_difference_as_percent_of_the_mean_size": 4.9, "mean_absolute_difference_in_changes_between_members_as_percent_of_their_mean_size": 9.6}, "PBEsol against r²SCAN+rVV10": {"on_each_member's_sign": {"agree": 8, "disagree": 0}, "on_each_pair's_order": {"agree": 28, "disagree": 0}, "mean_difference": -118.0, "mean_absolute_difference_as_percent_of_the_mean_size": 12.6, "mean_absolute_difference_in_changes_between_members_as_percent_of_their_mean_size": 13.9}, "LDA against r²SCAN+rVV10": {"on_each_member's_sign": {"agree": 8, "disagree": 0}, "on_each_pair's_order": {"agree": 27, "disagree": 0, "too_close_to_tell": 1}, "mean_difference": -60.1, "mean_absolute_difference_as_percent_of_the_mean_size": 6.4, "mean_absolute_difference_in_changes_between_members_as_percent_of_their_mean_size": 16.6}, "one-shot HSE06 against r²SCAN+rVV10": {"on_each_member's_sign": {"agree": 8, "disagree": 0}, "on_each_pair's_order": {"agree": 26, "disagree": 0, "too_close_to_tell": 2}, "mean_difference": -101.0, "mean_absolute_difference_as_percent_of_the_mean_size": 10.8, "mean_absolute_difference_in_changes_between_members_as_percent_of_their_mean_size": 23.9}, "HSE06 against r²SCAN+rVV10": {"on_each_member's_sign": {"agree": 8, "disagree": 0}, "on_each_pair's_order": {"agree": 27, "disagree": 0, "too_close_to_tell": 1}, "mean_difference": -101.0, "mean_absolute_difference_as_percent_of_the_mean_size": 10.8, "mean_absolute_difference_in_changes_between_members_as_percent_of_their_mean_size": 22.8}}}, {"quantity": "the film's gap, in eV", "methods_and_checks": ["Single points, in VASP unless another code is named, on r²SCAN+rVV10 structures that the learned potential PET-MAD searched, at 0 K with static nuclei. One-shot HSE06 is HSE06's energy and levels on r²SCAN+rVV10's orbitals, without self-consistency. The crystals' ionisation energies in HSE06, one-shot or self-consistent, against 9 from photoemission on oxides and GaN: 7% off on average (our mark is 10%), and 3 are too large in size; the changes between them are 71% off (mark 50%), and 24 of 27 go the right way. This missed our marks. A search with twice the effort, from another seed, found a lower form, by over 0.02 J/m², in 3 of 34 films with an ending or moved ions that keep their phase. The largest gain was 0.09 J/m², or 8% of their mean surface energy. The records give the forms so found, but a film with no such start may have missed as much. With hydrogen on the faces, the levels depend on which of several nearly tied arrangements is lowest. In 33 of our first 94 watered films with several forms, those within 0.1 eV of each other differed by over 0.5 eV in the vacuum's step, and by up to 1.9 eV, or 30% of an ionisation energy. One-shot gaps are wider than self-consistent ones by 10% in TiO2, 32% in CeO2, and within 5% of them in our other compounds that had both."], "members": [{"member": "monoclinic (P2₁/c), (-101)", "r²SCAN+rVV10": 3.68, "one-shot HSE06": 4.74, "HSE06": 4.61}, {"member": "monoclinic (P2₁/c), (011)", "r²SCAN+rVV10": 3.71, "one-shot HSE06": 4.72, "HSE06": 4.65}, {"member": "monoclinic (P2₁/c), (110)", "r²SCAN+rVV10": 3.72, "one-shot HSE06": 4.59, "HSE06": 4.48}, {"member": "polar orthorhombic (Pca2₁), (011)", "note": "Its faces have over 11 μC/cm² of uncancelled charge. It may be partway to the tetragonal (P4₂/nmc) phase, whose crystal, turned and evenly strained, fits its middle better than its own does: the atoms are a root-mean-square 0.27 Å off, against 0.33. The bare film that its change counts from is only metastable, 0.37 J/m² over one that has left the phase, in r²SCAN+rVV10.", "r²SCAN+rVV10": 3.1, "one-shot HSE06": 4.06, "HSE06": 3.8}, {"member": "polar orthorhombic (Pca2₁), (101)", "note": "A film that we count as having left this phase is 0.19 J/m² lower in r²SCAN+rVV10. Its faces have over 11 μC/cm² of uncancelled charge. Any faces with which it leaves its phase are passed over, so its faces needn't be those that it has at other thicknesses. The bare film that its change counts from is only metastable, 0.24 J/m² over one that has left the phase, in r²SCAN+rVV10.", "r²SCAN+rVV10": 2.73, "one-shot HSE06": 3.81, "HSE06": 3.55}, {"member": "polar orthorhombic (Pca2₁), (110)", "r²SCAN+rVV10": 3.59, "one-shot HSE06": 4.45, "HSE06": 4.26}, {"member": "tetragonal (P4₂/nmc), (100)", "note": "A film that we count as having left this phase is 0.08 J/m² lower in r²SCAN+rVV10.", "r²SCAN+rVV10": 3.63, "one-shot HSE06": 4.65, "HSE06": 4.44}, {"member": "tetragonal (P4₂/nmc), (112)", "note": "The bare film that its change counts from is only metastable, 0.11 J/m² over one that has left the phase, in r²SCAN+rVV10.", "r²SCAN+rVV10": 3.65, "one-shot HSE06": 4.5, "HSE06": 4.32}], "agreement": {"margin": 0.05, "all methods": {"on_each_member's_sign": {"agree": 8, "disagree": 0}, "on_each_pair's_order": {"agree": 19, "disagree": 1, "too_close_to_tell": 8}}, "one-shot HSE06 against r²SCAN+rVV10": {"on_each_member's_sign": {"agree": 8, "disagree": 0}, "on_each_pair's_order": {"agree": 19, "disagree": 1, "too_close_to_tell": 8}, "mean_difference": 0.964, "mean_absolute_difference_as_percent_of_the_mean_size": 27.7, "mean_absolute_difference_in_changes_between_members_as_percent_of_their_mean_size": 30.3}, "HSE06 against r²SCAN+rVV10": {"on_each_member's_sign": {"agree": 8, "disagree": 0}, "on_each_pair's_order": {"agree": 20, "disagree": 0, "too_close_to_tell": 8}, "mean_difference": 0.788, "mean_absolute_difference_as_percent_of_the_mean_size": 22.7, "mean_absolute_difference_in_changes_between_members_as_percent_of_their_mean_size": 35.1}}}, {"quantity": "the crystal's ionisation energy through the film's faces, as their mean, in eV", "methods_and_checks": ["Single points, in VASP unless another code is named, on r²SCAN+rVV10 structures that the learned potential PET-MAD searched, at 0 K with static nuclei. One-shot HSE06 is HSE06's energy and levels on r²SCAN+rVV10's orbitals, without self-consistency. The crystals' ionisation energies in HSE06, one-shot or self-consistent, against 9 from photoemission on oxides and GaN: 7% off on average (our mark is 10%), and 3 are too large in size; the changes between them are 71% off (mark 50%), and 24 of 27 go the right way. This missed our marks. A search with twice the effort, from another seed, found a lower form, by over 0.02 J/m², in 3 of 34 films with an ending or moved ions that keep their phase. The largest gain was 0.09 J/m², or 8% of their mean surface energy. The records give the forms so found, but a film with no such start may have missed as much. With hydrogen on the faces, the levels depend on which of several nearly tied arrangements is lowest. In 33 of our first 94 watered films with several forms, those within 0.1 eV of each other differed by over 0.5 eV in the vacuum's step, and by up to 1.9 eV, or 30% of an ionisation energy. One-shot gaps are wider than self-consistent ones by 10% in TiO2, 32% in CeO2, and within 5% of them in our other compounds that had both."], "members": [{"member": "monoclinic (P2₁/c), (-101)", "r²SCAN+rVV10": 5.47, "one-shot HSE06": 6.2, "HSE06": 6.11}, {"member": "monoclinic (P2₁/c), (011)", "r²SCAN+rVV10": 5.66, "one-shot HSE06": 6.39, "HSE06": 6.25}, {"member": "monoclinic (P2₁/c), (110)", "r²SCAN+rVV10": 5.42, "one-shot HSE06": 6.15, "HSE06": 6.02}, {"member": "polar orthorhombic (Pca2₁), (011)", "note": "Its faces have over 11 μC/cm² of uncancelled charge. It may be partway to the tetragonal (P4₂/nmc) phase, whose crystal, turned and evenly strained, fits its middle better than its own does: the atoms are a root-mean-square 0.27 Å off, against 0.33. The bare film that its change counts from is only metastable, 0.37 J/m² over one that has left the phase, in r²SCAN+rVV10."}, {"member": "polar orthorhombic (Pca2₁), (101)", "note": "A film that we count as having left this phase is 0.19 J/m² lower in r²SCAN+rVV10. Its faces have over 11 μC/cm² of uncancelled charge. Any faces with which it leaves its phase are passed over, so its faces needn't be those that it has at other thicknesses. The bare film that its change counts from is only metastable, 0.24 J/m² over one that has left the phase, in r²SCAN+rVV10."}, {"member": "polar orthorhombic (Pca2₁), (110)", "r²SCAN+rVV10": 5.41, "one-shot HSE06": 6.16, "HSE06": 6.04}, {"member": "tetragonal (P4₂/nmc), (100)", "note": "A film that we count as having left this phase is 0.08 J/m² lower in r²SCAN+rVV10.", "r²SCAN+rVV10": 5.66, "one-shot HSE06": 6.37, "HSE06": 6.26}, {"member": "tetragonal (P4₂/nmc), (112)", "note": "The bare film that its change counts from is only metastable, 0.11 J/m² over one that has left the phase, in r²SCAN+rVV10.", "r²SCAN+rVV10": 5.57, "one-shot HSE06": 6.3, "HSE06": 6.18}], "agreement": {"margin": 0.05, "all methods": {"on_each_member's_sign": {"agree": 6, "disagree": 0}, "on_each_pair's_order": {"agree": 11, "disagree": 0, "too_close_to_tell": 4}}, "one-shot HSE06 against r²SCAN+rVV10": {"on_each_member's_sign": {"agree": 6, "disagree": 0}, "on_each_pair's_order": {"agree": 11, "disagree": 0, "too_close_to_tell": 4}, "mean_difference": 0.73, "mean_absolute_difference_as_percent_of_the_mean_size": 13.2, "mean_absolute_difference_in_changes_between_members_as_percent_of_their_mean_size": 9.7}, "HSE06 against r²SCAN+rVV10": {"on_each_member's_sign": {"agree": 6, "disagree": 0}, "on_each_pair's_order": {"agree": 12, "disagree": 0, "too_close_to_tell": 3}, "mean_difference": 0.612, "mean_absolute_difference_as_percent_of_the_mean_size": 11.1, "mean_absolute_difference_in_changes_between_members_as_percent_of_their_mean_size": 16.9}}}, {"quantity": "the energy of the change from the bare film, against free NH3 and H2O at 0 K, in eV for each (O replaced by NH)", "methods_and_checks": ["Single points, in VASP unless another code is named, on r²SCAN+rVV10 structures that the learned potential PET-MAD searched, at 0 K with static nuclei. One-shot HSE06 is HSE06's energy and levels on r²SCAN+rVV10's orbitals, without self-consistency. It hasn't been checked against measurements. A search with twice the effort, from another seed, found a lower form, by over 0.02 J/m², in 3 of 34 films with an ending or moved ions that keep their phase. The largest gain was 0.09 J/m², or 8% of their mean surface energy. The records give the forms so found, but a film with no such start may have missed as much."], "members": [{"member": "monoclinic (P2₁/c), (-101)", "r²SCAN+rVV10": 1.007, "r²SCAN": 1.02, "PBEsol": 0.912, "LDA": 0.932, "one-shot HSE06": 0.927, "HSE06": 0.927}, {"member": "monoclinic (P2₁/c), (011)", "r²SCAN+rVV10": 0.982, "r²SCAN": 1.014, "PBEsol": 0.902, "LDA": 0.901, "one-shot HSE06": 0.932, "HSE06": 0.934}, {"member": "monoclinic (P2₁/c), (110)", "r²SCAN+rVV10": 1.118, "r²SCAN": 1.155, "PBEsol": 1.034, "LDA": 1.036, "one-shot HSE06": 1.086, "HSE06": 1.088}, {"member": "polar orthorhombic (Pca2₁), (011)", "note": "Its faces have over 11 μC/cm² of uncancelled charge. It may be partway to the tetragonal (P4₂/nmc) phase, whose crystal, turned and evenly strained, fits its middle better than its own does: the atoms are a root-mean-square 0.27 Å off, against 0.33. The bare film that its change counts from is only metastable, 0.37 J/m² over one that has left the phase, in r²SCAN+rVV10.", "r²SCAN+rVV10": 0.966, "r²SCAN": 1.0, "PBEsol": 0.904, "LDA": 0.924, "one-shot HSE06": 0.94, "HSE06": 0.94}, {"member": "polar orthorhombic (Pca2₁), (101)", "note": "A film that we count as having left this phase is 0.19 J/m² lower in r²SCAN+rVV10. Its faces have over 11 μC/cm² of uncancelled charge. Any faces with which it leaves its phase are passed over, so its faces needn't be those that it has at other thicknesses. The bare film that its change counts from is only metastable, 0.24 J/m² over one that has left the phase, in r²SCAN+rVV10.", "r²SCAN+rVV10": 0.968, "r²SCAN": 0.98, "PBEsol": 0.883, "LDA": 0.912, "one-shot HSE06": 0.873, "HSE06": 0.876}, {"member": "polar orthorhombic (Pca2₁), (110)", "r²SCAN+rVV10": 0.993, "r²SCAN": 1.016, "PBEsol": 0.924, "LDA": 0.958, "one-shot HSE06": 0.939, "HSE06": 0.94}, {"member": "tetragonal (P4₂/nmc), (112)", "note": "The bare film that its change counts from is only metastable, 0.11 J/m² over one that has left the phase, in r²SCAN+rVV10.", "r²SCAN+rVV10": 0.893, "r²SCAN": 0.932, "PBEsol": 0.813, "LDA": 0.802, "one-shot HSE06": 0.856, "HSE06": 0.857}], "agreement": {"margin": 0.03, "all methods": {"on_each_member's_sign": {"agree": 7, "disagree": 0}, "on_each_pair's_order": {"agree": 10, "disagree": 0, "too_close_to_tell": 11}}, "r²SCAN against r²SCAN+rVV10": {"on_each_member's_sign": {"agree": 7, "disagree": 0}, "on_each_pair's_order": {"agree": 12, "disagree": 0, "too_close_to_tell": 9}, "mean_difference": 0.0271, "mean_absolute_difference_as_percent_of_the_mean_size": 2.7, "mean_absolute_difference_in_changes_between_members_as_percent_of_their_mean_size": 17.9}, "PBEsol against r²SCAN+rVV10": {"on_each_member's_sign": {"agree": 7, "disagree": 0}, "on_each_pair's_order": {"agree": 11, "disagree": 0, "too_close_to_tell": 10}, "mean_difference": -0.0793, "mean_absolute_difference_as_percent_of_the_mean_size": 8.0, "mean_absolute_difference_in_changes_between_members_as_percent_of_their_mean_size": 17.3}, "LDA against r²SCAN+rVV10": {"on_each_member's_sign": {"agree": 7, "disagree": 0}, "on_each_pair's_order": {"agree": 11, "disagree": 0, "too_close_to_tell": 10}, "mean_difference": -0.066, "mean_absolute_difference_as_percent_of_the_mean_size": 6.7, "mean_absolute_difference_in_changes_between_members_as_percent_of_their_mean_size": 34.9}, "one-shot HSE06 against r²SCAN+rVV10": {"on_each_member's_sign": {"agree": 7, "disagree": 0}, "on_each_pair's_order": {"agree": 11, "disagree": 0, "too_close_to_tell": 10}, "mean_difference": -0.0534, "mean_absolute_difference_as_percent_of_the_mean_size": 5.4, "mean_absolute_difference_in_changes_between_members_as_percent_of_their_mean_size": 40.9}, "HSE06 against r²SCAN+rVV10": {"on_each_member's_sign": {"agree": 7, "disagree": 0}, "on_each_pair's_order": {"agree": 11, "disagree": 0, "too_close_to_tell": 10}, "mean_difference": -0.0521, "mean_absolute_difference_as_percent_of_the_mean_size": 5.3, "mean_absolute_difference_in_changes_between_members_as_percent_of_their_mean_size": 40.3}}}, {"quantity": "the mean surface stress, in N/m", "methods_and_checks": ["Single points, in VASP unless another code is named, on r²SCAN+rVV10 structures that the learned potential PET-MAD searched, at 0 K with static nuclei. One-shot HSE06 is HSE06's energy and levels on r²SCAN+rVV10's orbitals, without self-consistency. It hasn't been checked against measurements. A search with twice the effort, from another seed, found a lower form, by over 0.02 J/m², in 3 of 34 films with an ending or moved ions that keep their phase. The largest gain was 0.09 J/m², or 8% of their mean surface energy. The records give the forms so found, but a film with no such start may have missed as much."], "members": [{"member": "monoclinic (P2₁/c), (-101)", "r²SCAN+rVV10": 0.68}, {"member": "monoclinic (P2₁/c), (011)", "r²SCAN+rVV10": -0.31}, {"member": "monoclinic (P2₁/c), (110)", "r²SCAN+rVV10": -0.63}, {"member": "polar orthorhombic (Pca2₁), (011)", "note": "Its faces have over 11 μC/cm² of uncancelled charge. It may be partway to the tetragonal (P4₂/nmc) phase, whose crystal, turned and evenly strained, fits its middle better than its own does: the atoms are a root-mean-square 0.27 Å off, against 0.33. The bare film that its change counts from is only metastable, 0.37 J/m² over one that has left the phase, in r²SCAN+rVV10."}, {"member": "polar orthorhombic (Pca2₁), (101)", "note": "A film that we count as having left this phase is 0.19 J/m² lower in r²SCAN+rVV10. Its faces have over 11 μC/cm² of uncancelled charge. Any faces with which it leaves its phase are passed over, so its faces needn't be those that it has at other thicknesses. The bare film that its change counts from is only metastable, 0.24 J/m² over one that has left the phase, in r²SCAN+rVV10."}, {"member": "polar orthorhombic (Pca2₁), (110)", "r²SCAN+rVV10": 1.29}, {"member": "tetragonal (P4₂/nmc), (100)", "note": "A film that we count as having left this phase is 0.08 J/m² lower in r²SCAN+rVV10.", "r²SCAN+rVV10": 3.75}, {"member": "tetragonal (P4₂/nmc), (112)", "note": "The bare film that its change counts from is only metastable, 0.11 J/m² over one that has left the phase, in r²SCAN+rVV10.", "r²SCAN+rVV10": 2.0}]}, {"quantity": "the vacuum's level beside the polarisation's negative face, over that beside its positive one, in eV", "methods_and_checks": ["Single points, in VASP unless another code is named, on r²SCAN+rVV10 structures that the learned potential PET-MAD searched, at 0 K with static nuclei. One-shot HSE06 is HSE06's energy and levels on r²SCAN+rVV10's orbitals, without self-consistency. It hasn't been checked against measurements. A search with twice the effort, from another seed, found a lower form, by over 0.02 J/m², in 3 of 34 films with an ending or moved ions that keep their phase. The largest gain was 0.09 J/m², or 8% of their mean surface energy. The records give the forms so found, but a film with no such start may have missed as much. With hydrogen on the faces, the levels depend on which of several nearly tied arrangements is lowest. In 33 of our first 94 watered films with several forms, those within 0.1 eV of each other differed by over 0.5 eV in the vacuum's step, and by up to 1.9 eV, or 30% of an ionisation energy."], "members": [{"member": "polar orthorhombic (Pca2₁), (011)", "note": "Its faces have over 11 μC/cm² of uncancelled charge. It may be partway to the tetragonal (P4₂/nmc) phase, whose crystal, turned and evenly strained, fits its middle better than its own does: the atoms are a root-mean-square 0.27 Å off, against 0.33. The bare film that its change counts from is only metastable, 0.37 J/m² over one that has left the phase, in r²SCAN+rVV10.", "r²SCAN+rVV10": 0.45, "r²SCAN": 0.46, "PBEsol": 0.39, "LDA": 0.4}, {"member": "polar orthorhombic (Pca2₁), (101)", "note": "A film that we count as having left this phase is 0.19 J/m² lower in r²SCAN+rVV10. Its faces have over 11 μC/cm² of uncancelled charge. Any faces with which it leaves its phase are passed over, so its faces needn't be those that it has at other thicknesses. The bare film that its change counts from is only metastable, 0.24 J/m² over one that has left the phase, in r²SCAN+rVV10.", "r²SCAN+rVV10": 1.54, "r²SCAN": 1.55, "PBEsol": 1.39, "LDA": 1.37}], "agreement": {"margin": 0.05, "all methods": {"on_each_member's_sign": {"agree": 2, "disagree": 0}, "on_each_pair's_order": {"agree": 1, "disagree": 0}}, "r²SCAN against r²SCAN+rVV10": {"on_each_member's_sign": {"agree": 2, "disagree": 0}, "on_each_pair's_order": {"agree": 1, "disagree": 0}, "mean_difference": 0.01, "mean_absolute_difference_as_percent_of_the_mean_size": 1.0, "mean_absolute_difference_in_changes_between_members_as_percent_of_their_mean_size": 0.0}, "PBEsol against r²SCAN+rVV10": {"on_each_member's_sign": {"agree": 2, "disagree": 0}, "on_each_pair's_order": {"agree": 1, "disagree": 0}, "mean_difference": -0.105, "mean_absolute_difference_as_percent_of_the_mean_size": 10.6, "mean_absolute_difference_in_changes_between_members_as_percent_of_their_mean_size": 8.3}, "LDA against r²SCAN+rVV10": {"on_each_member's_sign": {"agree": 2, "disagree": 0}, "on_each_pair's_order": {"agree": 1, "disagree": 0}, "mean_difference": -0.11, "mean_absolute_difference_as_percent_of_the_mean_size": 11.1, "mean_absolute_difference_in_changes_between_members_as_percent_of_their_mean_size": 11.0}}}, {"quantity": "the polar shift in the film's middle, as a percentage of the crystal's", "methods_and_checks": ["Single points, in VASP unless another code is named, on r²SCAN+rVV10 structures that the learned potential PET-MAD searched, at 0 K with static nuclei. One-shot HSE06 is HSE06's energy and levels on r²SCAN+rVV10's orbitals, without self-consistency. It hasn't been checked against measurements. A search with twice the effort, from another seed, found a lower form, by over 0.02 J/m², in 3 of 34 films with an ending or moved ions that keep their phase. The largest gain was 0.09 J/m², or 8% of their mean surface energy. The records give the forms so found, but a film with no such start may have missed as much. With hydrogen on the faces, the levels depend on which of several nearly tied arrangements is lowest. In 33 of our first 94 watered films with several forms, those within 0.1 eV of each other differed by over 0.5 eV in the vacuum's step, and by up to 1.9 eV, or 30% of an ionisation energy."], "members": [{"member": "polar orthorhombic (Pca2₁), (011)", "note": "Its faces have over 11 μC/cm² of uncancelled charge. It may be partway to the tetragonal (P4₂/nmc) phase, whose crystal, turned and evenly strained, fits its middle better than its own does: the atoms are a root-mean-square 0.27 Å off, against 0.33. The bare film that its change counts from is only metastable, 0.37 J/m² over one that has left the phase, in r²SCAN+rVV10.", "r²SCAN+rVV10": 38.0}, {"member": "polar orthorhombic (Pca2₁), (101)", "note": "A film that we count as having left this phase is 0.19 J/m² lower in r²SCAN+rVV10. Its faces have over 11 μC/cm² of uncancelled charge. Any faces with which it leaves its phase are passed over, so its faces needn't be those that it has at other thicknesses. The bare film that its change counts from is only metastable, 0.24 J/m² over one that has left the phase, in r²SCAN+rVV10.", "r²SCAN+rVV10": 37.0}, {"member": "polar orthorhombic (Pca2₁), (110)", "r²SCAN+rVV10": 76.0}]}]}